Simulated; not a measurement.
{"formula": "Li2O2", "space_group": "P4_2/mnm", "property": "relaxed structure and formation energy", "method": {"name": "r²SCAN", "program": "dft", "known_error": "On oxides and halides in our tests, it missed measured formation enthalpies by 0.07 eV per atom and volumes by 1% on average. Its competing phases and elements may have used any of our builds. Put on one zero, their energies agreed within 0.13 meV per atom in nine of ten, but about one magnetic run in fifty ended in another state."}, "notes": ["A learned potential took the relaxation's first steps, and DFT finished it. No distortion of lower symmetry was looked for, except any that an order of spins or orbitals brings, so the crystal may be unstable against one.", "The hull is built from a list of measured and predicted phases of these elements, in the same method. Most of those were relaxed by a learned potential and then loosely by DFT, which in a few left the potential's cell as it was.", "The formation energy is relative to bcc Li and O₂ molecules.", "The gap in r²SCAN is typically 20 to 30% too narrow, by our tests."], "caution": "Some of these results are doubtful; see the notes after them.", "values": {"formation_energy_eV_per_atom": -1.482, "energy_above_hull_meV_per_atom": 46, "cohesive_energy_eV_per_atom": 3.69, "band_gap_eV": 3.85, "gap_is_direct": false, "least_direct_gap_eV": 4.25, "density_g_per_cm3": 1.98, "volume_Å3_per_atom": 9.61, "magnetic_order": "none", "dimensions_of_bonding": 3, "is_polar": false, "nearest_neighbours_Å": {"O–O": 1.51, "Li–O": 1.91}, "neighbours": {"Li": "4 O (2 at 1.91 and 2 at 1.92 Å) [LiO₄, with angles of 46, 113 and 129°]", "O": "1 O at 1.51 Å and 4 Li (2 at 1.91 and 2 at 1.92 Å)"}, "shortest_distances_of_other_pairs_Å": {"Li–Li": 2.93}, "lowest_mixture_of_other_formulas": [{"formula": "Li2O", "space_group": "Fm-3m", "share_of_atoms": 0.75, "formation_energy_eV_per_atom": -1.982, "structure_is_from": "the Materials Project"}, {"formula": "O2", "space_group": "C2/m", "share_of_atoms": 0.25, "formation_energy_eV_per_atom": -0.028, "structure_is_from": "the Materials Project"}], "energy_above_that_mixture_meV_per_atom": 12}, "measured": ["Measured on Li2O2 (P63/mmc): density 2.3 g/cm³.", "Measured on Li2O2 (P63/mmc): density 2.297 g/cm³.", "Measured on Li2O2 (P63/mmc): formation enthalpy -151.2 kcal/mol (298 K).", "Measured on Li2O2 (P63/mmc): formation enthalpy -151.7 kcal/mol, or -1.645 eV/atom (298 K).", "Measured on Li2O2 (P63/mmc): optical gap 3.0 eV (powder, 295 K, UV/Vis diffuse reflectance).", "Measured on LiO (P63/mmc): volume 8.37 Å³/atom (diffraction).", "Measured on LiO (P63/mmc): volume 8.47 Å³/atom (diffraction)."], "structure": {"cell": {"a": 4.729, "c": 3.437}, "sites": [["Li", "4f", 0.2365, 0.2365, 0], ["O", "4g", 0.3871, 0.6129, 0]], "relaxed_in": "r²SCAN", "before_relaxation": {"source": "a calculated one from the Alexandria database", "space_group": "P4_2/mnm", "cell": {"a": 4.839, "c": 3.482}, "sites": [["Li", "4f", 0.2358, 0.2358, 0], ["O", "4g", 0.3883, 0.6117, 0]]}}, "notes_on_the_results": {"notes": ["In a separate calculation of its elastic constants at 0 K, a strain lowered the structure's energy, so it came out mechanically unstable. These values are for it undistorted.", "Through its 4 O, Li shares an edge with 1 Li, and corners with 10 Li (Li–O–Li 100 to 129°).", "The crystal lies 46 meV per atom above another structure of this formula, one from the Materials Project in space group P6_3/mmc. That structure has a formation energy of −1.528 eV per atom and 8.0 Å³ per atom, and is listed with 8 atoms in its primitive cell. On its own mesh of k-points, that structure's gap is 2.8 eV in r²SCAN.", "No moments survive from a start with parallel spins.", "The band gap is indirect, from Γ to A. The least direct gap lies at A."]}, "run_times": {"relaxation_and_ground_state": ["The learned potential PET-MAD, first guess at the structure, which DFT may not use (8 atoms): 13 s on 4 vCPUs (AMD EPYC).", "r²SCAN single point, 2 runs (8 atoms): 5 s (175 k-points, spin-polarised) and 5 s (504 k-points) on 4 vCPUs (AMD EPYC).", "r²SCAN relaxation (8 atoms, 175 k-points, 7 steps): 7 s on 4 vCPUs (AMD EPYC).", "r²SCAN single point with band energies, 3 runs (8 atoms, 175 k-points): from 3 s (bands at 11 k-points) to 5 s (bands at 94 k-points) on 4 vCPUs (AMD EPYC), summing to 12 s.", "Together these used 2.8 vCPU-minutes."]}}